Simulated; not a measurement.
{"formula": "LaSc2Al", "space_group": "P4/mmm", "property": "magnetic ground state among collinear orders", "method": {"name": "r²SCAN", "program": "dft", "known_error": "On metals with no moment on V to Ni or in an f shell in our tests, it told rightly whether a magnet has a net moment or is an antiferromagnet in 4 of 7, gave moments to 7 of 18 that have no magnetic order, and made weak magnets' moments several times too large. Its competing phases and elements may have used any of our builds. Put on one zero, their energies agreed within 0.13 meV per atom in nine of ten, but about one magnetic run in fifty ended in another state."}, "notes": ["The moments are spins alone, and a site's is that within a sphere whose radius is about 0.4 of its atom's shortest bond."], "caution": "Some of these results are doubtful; see the notes after them.", "values": {"magnetic_order": "antiferromagnetic", "kind_of_order_is_decided_in_this_method": true, "net_moment_μB_per_formula_unit": 0.0, "site_moments_μB": {"Sc": [0.13, -0.13]}, "list_of_orders": [{"order": "the ground state's order", "energy_meV_per_magnetic_atom": -6.9}, {"order": "no moments", "energy_meV_per_magnetic_atom": 0}]}, "structure": {"cell": {"a": 3.382, "c": 8.727}, "sites": [["La", "1a", 0, 0, 0], ["Sc", "2h", 0.5, 0.5, 0.3013], ["Al", "1b", 0, 0, 0.5]], "relaxed_in": "r²SCAN", "starting_structure": "a calculated one from the Alexandria database"}, "ground_state": {"method": "r²SCAN", "program": "dft", "energy_above_hull_meV_per_atom": 81}, "notes_on_the_results": {"notes": ["By their coarse meshes of k-points, the list's energies can be several meV off.", "Spins are opposed in half of the Sc–Sc pairs at 3.38 Å and in none at 3.47 Å. The spins form alternating (100) layers, 3.4 Å apart. Only some starts reach its moments, and DFT often gives such a metal moments that the real one lacks, so this one's may not be real.", "This is the lowest state found from eight collinear starts. The list's distances and energies, per Sc, are from rougher runs with fewer k-points, on the structure relaxed from parallel spins. With the full k-points, and relaxed only where that promised a gain, this state lies 5.9 meV per Sc below the state without moments. Relaxing this order promised next to no gain, so its structure is the one to which the parallel start relaxed."]}}